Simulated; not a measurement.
{"formula": "K3Tl2NpS6", "space_group": "C2/m", "property": "Bader charges", "method": {"name": "r²SCAN+rVV10, with Bader's analysis of the density", "program": "our DFT code", "known_error": "In our tests on over 100 crystals, our DFT code's and VASP's mean charges of an element differed by 0.01 e in the median, and by about 0.3 e at most, in perchlorates, where our DFT code's match a calculation with all the electrons."}, "notes": ["A Bader charge is not an oxidation state: in a salt it's usually smaller, and in an alloy it also counts how the atoms share the space.", "Our own script averages the atoms' charges, and gives any maximum of the density on a bond between two like atoms of a non-metal or metalloid to those atoms.", "Electrons between the atoms, as in an electride, count as an atom's unless the density has a maximum there.", "The values leave out spin–orbit coupling.", "The remaining notes are on the crystal's structure and ground state.", "A partly filled 5f shell has several states in r²SCAN, and a calculation can end in one that is up to 0.1 eV per atom above the lowest, with another gap and another ranking of the magnetic orders.", "The ground state's moments on neptunium are the spins alone, without the orbital moments that spin–orbit coupling brings. The real moments on neptunium, and their order, may be quite different, or they may vanish.", "r²SCAN+rVV10 can give a metal moments that are too large, or that the real one lacks, and can choose the wrong order."], "caution": "The crystal's structure or ground state is in some doubt; see the notes after the results.", "values": {"mean_charges_e": {"K": 0.8, "Tl": 0.9, "Np": 2.05, "S": -1.04}, "mean_basin_volumes_Å3": {"K": 20.8, "Tl": 22.1, "Np": 19.3, "S": 31.1}}, "structure": {"cell": {"a": 7.042, "b": 12.202, "c": 7.639, "beta": 107.76}, "sites": [["K", "2a", 0, 0, 0], ["K", "4g", 0, 0.3268, 0], ["Tl", "4h", 0, 0.1655, 0.5], ["Np", "2d", 0, 0.5, 0.5], ["S", "4i", 0.2508, 0, 0.7102], ["S", "8j", 0.2293, 0.3399, 0.7071]], "relaxed_in": "r²SCAN+rVV10", "starting_structure": "a calculated one from the Alexandria database"}, "ground_state": {"method": "r²SCAN+rVV10", "program": "our DFT code", "energy_above_hull_meV_per_atom": 70, "magnetic_order": "antiferromagnetic", "kind_of_order_is_decided_in_this_method": false}, "notes_on_the_results": {"notes": ["The remaining notes are on the crystal's structure and ground state.", "The magnetic order is undecided, since the lowest states are too close to rank with confidence.", "The ground state's Fermi level lies about 0.4 eV above a gap of about 0.4 eV, with 2 electrons between them for every 24 atoms. r²SCAN puts the filled 5f levels of neptunium too high and the empty ones too low, which can close a gap."]}, "run_times": {"this_property": ["Our DFT code, r²SCAN+rVV10 single point with Bader charges (24 atoms, 147 k-points, spin-polarised): 5.1 min on 16 vCPUs (Intel Xeon)."]}}